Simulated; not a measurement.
{"formula": "Ba2TiO4", "space_group": "P2_1/c", "property": "lattice thermal conductivity", "of": {"temperature_K": 600}, "method": {"name": "the phonons' Boltzmann equation with three-phonon, four-phonon and isotope scattering, and wave-like tunnelling between branches, on forces from r²SCAN", "program": "The DFT code, phono3py 4.13 and FourPhonon 1.3, with our own scripts for the force constants", "known_error": "In our tests near 300 K, some in PBEsol, crystals that were too anharmonic for this method or had imaginary modes came out at 0.3 to 4 times the measured value."}, "notes": ["Wavevectors q are in the reciprocal axes of the conventional cell.", "The remaining notes are on the crystal's structure and ground state.", "In a wide-gap oxide of Ti, V, Nb, Ta, Mo or W, the gap in r²SCAN is typically 0 to 15% below the measured edge of absorption, by our tests."], "caution": "Some of these results are doubtful; see the notes after them.", "values": {"conductivity_W_per_m_K": null}, "structure": {"cell": {"a": 6.147, "b": 7.682, "c": 11.873, "beta": 117.45}, "sites": [["Ba", "4e", 0.0252, -0.0011, 0.3007], ["Ba", "4e", 0.3069, 0.1595, 0.0744], ["Ti", "4e", 0.3434, 0.72, 0.0828], ["O", "4e", 0.1425, 0.6754, 0.6375], ["O", "4e", 0.2591, 0.6813, 0.428], ["O", "4e", 0.2791, 0.0091, 0.5656], ["O", "4e", 0.3336, 0.2397, 0.8116]], "relaxed_in": "r²SCAN", "starting_structure": "a measured one from the Crystallography Open Database"}, "ground_state": {"method": "r²SCAN", "program": "dft", "energy_above_hull_meV_per_atom": 0, "magnetic_order": "none"}, "notes_on_the_results": {"notes": ["The conductivity isn't settled, since at 600 K the calculated widths of its phonons are on average 11.1% of their frequencies, and we trust this perturbation theory only up to 8%. Without four-phonon scattering, whose calculated rates are unsure once they are so high, the mean width would be 7.3%. The fitted force constants give no imaginary phonon.", "The solution itself came to 0.88 W/(m K), as a mean over directions. That and the figures below may be far off, and count as no values. In our tests, crystals that were too anharmonic mostly came out at 0.4 to 0.9 times their measured conductivities, but CuI at 4 times. The force constants were fitted to the forces in 70 randomly displaced supercells, with Born charges found by perturbation theory with r²SCAN.", "By direction, the solution came to 0.83 W/(m K) along a, 1.03 along b and 0.79 along c, and its principal values are 0.76, 0.83 and 1.03. The lowest lies 10° from the normal to a and b.", "The heat capacity is 2.20 MJ/(m³ K). In displacements as large as classical thermal motion's, the cubic forces are 23% of the harmonic ones. The strongest bonds set that figure, which says little of a loosely held atom. Over all the modes, most of which carry little heat, the phonons' widths are on average 11.1% of their frequencies, and would be 7.3% without four-phonon scattering. Four-phonon collisions make 23% of the scattering of those that carry the heat.", "Half of the heat is carried by phonons below 40 cm⁻¹, and nine tenths below 349, in a spectrum that reaches 820 and whose widest gap runs from 385 to 664. Half is carried by free paths of over 5.5 nm, in modes that hold 0.56% of the heat capacity. Half is carried by phonons that are faster than 2.1 km/s, and half by those that live longer than 2.3 ps. These medians follow whichever modes still carry the heat, so more scattering can raise them.", "By frequency, in steps of 100 cm⁻¹ from zero, the shares of the heat are 77, 7, 3, 7, 0, 0, 1 and 5%. By branch, counted from the lowest at each wavevector, the first 6 carry 22, 24, 18, 2, 3 and 1%, and the other 78 together 30%.", "These are the 8 modes with the largest shares of the heat on this mesh of 245 wavevectors, each with its number of equivalent wavevectors, its frequency, speed and lifetime, and their joint share: branch 3 at q = (0, 0, 1/5), ×2, 29 cm⁻¹, 4.3 km/s, 8.1 ps, 4.1%; branch 3 at q = (0, 1/7, 0), ×2, 32 cm⁻¹, 4.9 km/s, 5.0 ps, 3.3%; branch 1 at q = (0, 1/7, 0), ×2, 14 cm⁻¹, 2.3 km/s, 21 ps, 3.2%; branch 2 at q = (0, 0, 1/5), ×2, 16 cm⁻¹, 2.4 km/s, 19 ps, 3.1%; branch 2 at q = (0, 1/7, 0), ×2, 16 cm⁻¹, 2.6 km/s, 16 ps, 2.8%; branch 2 at q = (1/7, 0, −1/5), ×2, 21 cm⁻¹, 2.5 km/s, 12 ps, 2.6%; branch 3 at q = (0, 1/7, 1/5), ×4, 40 cm⁻¹, 4.0 km/s, 2.8 ps, 2.2%; branch 2 at q = (0, 1/7, 1/5), ×4, 24 cm⁻¹, 2.6 km/s, 6.7 ps, 2.2%. The modes nearest Γ also stand for the longer waves that the mesh misses, so their shares, and those of the lowest frequencies, depend on the mesh. The four-phonon rates are sampled at random, so the lifetime and share of a mode that is scattered mostly that way can be far off.", "It would be 16% higher without four-phonon scattering, the same with one isotope of each element, and the same by relaxation times. Tunnelling between modes gives 54% of it, or 0.47 W/(m K), which is left out of the shares of the heat above. Tunnelling isn't calculated again for any figure in grains, with one isotope or without four-phonon scattering. Our own correction for the longest sound waves, which phono3py's mesh samples poorly, gives 8% of the conductivity. In grains of 100 nm, whose walls scatter every phonon, it is 0.83 W/(m K), or 94% as much.", "At 600 K its phonons are strongly damped. Heat then also shifts their frequencies, which is left out, and can change the value by a third or more.", "A separate calculation of its harmonic spectrum, by frozen waves, found no imaginary mode at its own wavevectors."]}, "run_times": {"this_property": ["Drawing of randomly displaced supercells: 3 s on 4 vCPUs (AMD EPYC).", "r²SCAN single point, 74 runs: from 11 s (84 atoms, 2 k-points) to 87 s (140 atoms, 6 k-points) on 16 vCPUs, summing to 41 min.", "r²SCAN DFPT permittivity and Born charges with their ground state (28 atoms, 24 k-points): 2.4 min on 16 vCPUs (AMD EPYC).", "phono3py and FourPhonon, phonon Boltzmann transport with three-phonon scattering and randomly sampled four-phonon processes, after a fit of force constants to given forces (28 atoms, 245 three-phonon q-points): 10 min on 16 vCPUs (AMD EPYC).", "Together these used 14 vCPU-hours."]}}